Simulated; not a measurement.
{"material": "amorphous Si₄₀As₂₄Se₃₆", "family": "infrared chalcogenide glasses", "design": {"base": "Se", "second": "Si", "second_percent": 40, "third": "As", "third_percent": 24, "fourth": null, "fourth_percent": 0}, "nominal_atomic_percent": {"As": 24.0, "Se": 36.0, "Si": 40.0}, "method": "One cell of this glass, which learned potentials quenched from the melt and DFT then relaxed. One cell's values scatter about the glass's. The melts were cooled under a load, which was chosen to bring six trial glasses near their measured densities. So fast a quench leaves more disorder than a real glass has, and the composition may really crystallise or unmix. VASP then calculated the cells in r²SCAN+rVV10 at one k-point, without spin. A cell counts as relaxed if no force is over 0.15 eV/Å. A learned potential proposes how the ions follow a strain or a field, and directions in which it slides are pinned. That can leave one cell's modulus a fifth too high. The moduli are Voigt's averages, an upper bound. Neighbours are counted within 0.4 Å of the sum of their covalent radii but not across four-membered rings, and their means are over the atoms. The mean bond length averages each kind of bond's median. The formation energy is from the elements' crystals and molecules, whose runs had their own cutoff and k-meshes, with no correction. The electrons' responses are plain r²SCAN's. The spectrum is of independent electrons on a finer mesh, with the empty bands raised by HSE06's shift. Tauc's line is fitted where α is 100,000 to 400,000 per cm. The index is at 1550 nm, from that spectrum alone. The index leaves out the defects' absorption, below the Tauc gap or under 0.25 eV in r²SCAN. A nearly gapless cell's index can be a fifth from the others'.", "check_against_measurements": {"summary": "Against measurements on chalcogenide films and glasses, this method's mean error, and its root-mean-square error in a change, were: density 3% low and 4% (32 cases, and 1 with no value); Young's modulus 14% low and 20% (32 cases); index 7% high and 11% (18 cases); dielectric constant κ 4% high and 24% (8 cases, and 2 with no value); Tauc gap 22% low and 29% (27 cases). Over amorphous materials of all sorts, they were 1% high and 2% for 50 bond lengths, and 1% high and 13% for 53 coordination numbers. Between like materials the Tauc gap did no better than predicting no change. There were too few cases to judge dielectric constant κ. No formation energy or thermal conductivity was compared.", "properties": {"density": {"bar": "met", "least_change_taken_as_resolved": "10%"}, "Young's modulus": {"bar": "missed, with an error in a change of 20%, against a bar of 13% and 44% for predicting no change", "least_change_taken_as_resolved": "22%"}, "refractive index": {"bar": "missed, with an error in a change of 11%, against a bar of 3.5% and 22% for predicting no change", "least_change_taken_as_resolved": "13%"}, "mean bond length": {"bar": "missed, with an error in a change of 2.7% among films, against a bar of 2% and 22% for predicting no change", "least_change_taken_as_resolved": "4%"}, "mean coordination number": {"bar": "missed, with an error in a change of 13% (15% among films), against a bar of 10% and 69% for predicting no change", "least_change_taken_as_resolved": "17%"}}, "failed": {"Tauc gap, between like materials": "an error in a change of 29%, against a bar of 9% and 24% for predicting no change"}}, "atoms_in_the_cell": {"As": 24, "Se": 36, "Si": 40}, "density_g_per_cm3": 3.688, "youngs_modulus_gpa": 40.234, "mean_coordination": 3.04, "mean_bond_length_angstrom": 2.357, "formation_energy_ev_per_atom": -0.156, "static_dielectric_constant": 9.339, "refractive_index": 2.806, "tauc_gap_ev": 1.685, "bulk_modulus_gpa": 24.016, "shear_modulus_gpa": 16.479, "electronic_dielectric_constant": 7.55, "hse06_gap_between_levels_at_gamma_ev": 1.335, "failures": [], "structure_from_the_learned_potential": {"cubic_cell_side_angstrom": 13.689, "positions_angstrom": {"As": [[4.076, 1.463, 12.166], [7.587, 0.376, 6.103], [6.719, 13.442, 9.482], [13.089, 1.783, 7.639], [4.644, 11.616, 5.87], [13.555, 5.149, 8.651], [2.483, 0.544, 0.208], [12.87, 0.114, 2.172], [13.6, 7.525, 9.286], [9.141, 12.115, 12.151], [10.362, 9.728, 9.968], [2.255, 13.121, 8.069], [3.211, 12.059, 10.169], [5.571, 0.823, 7.449], [8.178, 10.268, 7.246], [11.274, 11.509, 13.289], [10.306, 3.978, 7.358], [6.527, 12.528, 4.503], [11.499, 0.28, 6.446], [5.629, 7.221, 5.64], [4.58, 8.281, 7.708], [9.211, 2.548, 3.896], [0.749, 13.449, 12.343], [12.097, 4.383, 10.527]], "Se": [[5.158, 9.145, 12.869], [2.864, 1.9, 4.529], [13.465, 9.094, 3.007], [5.31, 5.314, 13.034], [0.517, 12.501, 4.816], [7.048, 8.196, 2.219], [8.678, 5.887, 11.256], [9.786, 10.525, 3.416], [8.041, 4.595, 4.492], [2.225, 9.908, 9.923], [12.539, 7.564, 13.452], [11.294, 1.826, 12.868], [7.559, 1.742, 12.404], [4.001, 4.371, 7.153], [5.741, 12.376, 0.104], [2.307, 7.047, 0.959], [7.924, 6.379, 7.589], [12.968, 2.636, 4.528], [4.416, 4.803, 3.292], [6.112, 3.774, 9.813], [9.628, 1.499, 9.712], [3.662, 7.79, 4.311], [1.691, 9.543, 6.106], [0.402, 3.967, 1.302], [1.369, 5.652, 5.102], [2.067, 4.652, 11.381], [8.997, 0.069, 1.755], [9.219, 8.578, 13.565], [0.654, 1.634, 10.872], [12.591, 10.849, 7.763], [1.243, 10.548, 13.605], [5.897, 1.819, 2.11], [3.1, 10.931, 2.663], [11.199, 7.719, 6.724], [11.567, 5.774, 3.15], [9.157, 4.03, 0.817]], "Si": [[3.144, 4.101, 5.036], [9.249, 1.797, 0.22], [2.23, 6.734, 12.344], [7.049, 5.87, 9.651], [7.987, 10.672, 4.887], [4.444, 9.927, 4.214], [11.247, 7.693, 9.078], [8.236, 12.557, 7.843], [8.707, 9.814, 11.685], [5.811, 0.986, 13.668], [3.595, 3.762, 12.8], [0.285, 0.217, 9.15], [11.98, 5.593, 6.851], [1.311, 10.504, 4.044], [12.101, 10.885, 11.164], [0.891, 11.536, 6.869], [5.771, 10.329, 7.523], [12.923, 4.925, 4.81], [0.581, 8.562, 0.917], [12.383, 13.62, 13.624], [10.708, 3.727, 2.462], [8.439, 9.916, 1.587], [7.964, 4.269, 6.719], [6.534, 9.014, 4.26], [5.993, 3.189, 7.619], [12.596, 2.369, 2.056], [0.559, 9.951, 11.505], [2.322, 2.829, 0.848], [11.407, 2.714, 9.041], [4.445, 7.208, 11.846], [7.974, 12.061, 0.514], [5.482, 11.398, 9.571], [6.387, 9.618, 10.962], [12.21, 12.397, 9.419], [3.844, 2.706, 2.597], [10.325, 13.41, 8.446], [5.607, 7.668, 9.817], [10.82, 2.34, 5.589], [10.278, 5.628, 9.616], [0.249, 7.69, 11.619]]}}, "structure_relaxed_by_dft": {"cubic_cell_side_angstrom": 13.742, "positions_angstrom": {"As": [[4.075, 1.454, 12.224], [7.601, 0.363, 6.14], [6.712, 13.511, 9.541], [13.114, 1.715, 7.664], [4.632, 11.691, 5.87], [13.593, 5.149, 8.689], [2.482, 0.558, 0.229], [12.964, 0.107, 2.165], [13.645, 7.52, 9.361], [9.187, 12.176, 12.17], [10.398, 9.781, 9.958], [2.271, 13.158, 8.104], [3.217, 12.096, 10.194], [5.576, 0.866, 7.489], [8.16, 10.313, 7.299], [11.313, 11.56, 13.338], [10.336, 3.948, 7.361], [6.547, 12.576, 4.525], [11.516, 0.219, 6.455], [5.61, 7.244, 5.653], [4.583, 8.319, 7.732], [9.236, 2.489, 3.892], [0.752, 13.507, 12.389], [12.132, 4.392, 10.55]], "Se": [[5.193, 9.173, 12.9], [2.902, 1.922, 4.559], [13.564, 9.087, 3.044], [5.322, 5.341, 13.074], [0.516, 12.579, 4.826], [7.14, 8.253, 2.229], [8.682, 6.03, 11.303], [9.815, 10.596, 3.49], [8.019, 4.566, 4.462], [2.225, 9.927, 9.986], [12.62, 7.54, 13.538], [11.335, 1.807, 12.856], [7.576, 1.772, 12.454], [4.064, 4.431, 7.169], [5.801, 12.43, 0.171], [2.365, 7.12, 0.924], [7.935, 6.424, 7.563], [13.015, 2.609, 4.607], [4.401, 4.847, 3.291], [6.183, 3.826, 9.835], [9.639, 1.504, 9.714], [3.645, 7.848, 4.319], [1.711, 9.62, 6.118], [0.436, 3.991, 1.366], [1.373, 5.642, 5.26], [2.063, 4.67, 11.445], [9.095, 0.055, 1.729], [9.25, 8.639, 13.578], [0.672, 1.631, 10.891], [12.666, 10.91, 7.797], [1.184, 10.605, 13.659], [5.937, 1.866, 2.112], [3.105, 10.989, 2.632], [11.273, 7.733, 6.822], [11.606, 5.734, 3.196], [9.248, 4.022, 0.808]], "Si": [[3.168, 4.127, 5.066], [9.309, 1.784, 0.182], [2.262, 6.77, 12.371], [7.097, 5.942, 9.666], [7.997, 10.709, 4.929], [4.437, 9.99, 4.2], [11.283, 7.683, 9.203], [8.256, 12.607, 7.913], [8.745, 9.865, 11.687], [5.838, 1.0, 13.727], [3.612, 3.774, 12.857], [0.295, 0.192, 9.186], [12.0, 5.581, 6.904], [1.319, 10.574, 4.048], [12.136, 10.924, 11.204], [0.897, 11.605, 6.88], [5.754, 10.383, 7.539], [12.98, 4.917, 4.873], [0.594, 8.595, 0.93], [12.441, 13.686, 13.668], [10.772, 3.678, 2.479], [8.523, 9.978, 1.596], [7.98, 4.315, 6.692], [6.524, 9.067, 4.248], [6.044, 3.235, 7.646], [12.72, 2.371, 2.167], [0.532, 9.986, 11.549], [2.345, 2.854, 0.866], [11.458, 2.713, 9.058], [4.476, 7.239, 11.87], [8.046, 12.113, 0.493], [5.482, 11.454, 9.595], [6.415, 9.676, 10.981], [12.255, 12.449, 9.466], [3.878, 2.734, 2.613], [10.362, 13.454, 8.489], [5.626, 7.729, 9.838], [10.818, 2.312, 5.604], [10.263, 5.612, 9.652], [0.249, 7.709, 11.681]]}}, "run_times": ["melt and quench on a learned NEP in LAMMPS, and an anneal on PET-MAD-S 1.6, 6 runs (100 atoms): 1,174 to 1,411 s each on 4 vCPUs (AMD EPYC).", "r²SCAN+rVV10 relaxation in VASP, 6 runs (100 atoms): 239 to 1,836 s each on 16 vCPUs (AMD EPYC, Intel Xeon).", "r²SCAN response to a field in VASP, 4 runs (100 atoms): 1,547 to 1,639 s each on 16 vCPUs (AMD EPYC).", "r²SCAN+rVV10 force constants in VASP, 4 runs (100 atoms): 443 to 770 s each on 16 vCPUs (AMD EPYC, Intel Xeon).", "r²SCAN+rVV10 elastic constants in VASP, 6 runs (100 atoms): 708 to 1,262 s each on 16 vCPUs (AMD EPYC, Intel Xeon).", "HSE06 levels in VASP, 4 runs (100 atoms): 86 to 174 s each on 16 vCPUs (AMD EPYC, Intel Xeon).", "r²SCAN optical spectrum in VASP, 4 runs (100 atoms): 341 to 521 s each on 16 vCPUs (AMD EPYC, Intel Xeon)."]}